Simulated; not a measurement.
{"formula": "Pb2ZnTeO6", "space_group": "C2/m", "property": "effective masses", "method": {"name": "r²SCAN without spin–orbit coupling or phonons, as the bare bands' conductivity masses, averaged over each edge's carriers at 300 K", "program": "The DFT code and BoltzTraP2 26.3.1", "known_error": "In our tests against HSE06 with spin–orbit coupling, r²SCAN's mean masses were 8% off for the electrons of 12 semiconductors and 13% off for the holes of nine, which were mostly too light."}, "notes": ["A carrier's mass is the harmonic mean over directions.", "The distance to the next band is the least at one k-point, among the states within 0.1 eV of the edge.", "Coordinates of k are in the reciprocal axes of the conventional cell.", "The remaining notes are on the crystal's structure and ground state.", "The gap of an oxide of Zn, Cd, In or tetravalent Sn in r²SCAN is often half the real one."], "structure": {"cell": {"a": 9.759, "b": 5.665, "c": 5.73, "beta": 125.59}, "sites": [["Pb", "4i", 0.2486, 0, 0.7413], ["Zn", "2a", 0, 0, 0], ["Te", "2d", 0, 0.5, 0.5], ["O", "4i", 0.26, 0, 0.2072], ["O", "8j", 0.0306, 0.2588, 0.2945]], "relaxed_in": "r²SCAN", "starting_structure": "a calculated one from the Open Quantum Materials Database"}, "values": {"electron_mass_mₑ": 0.53, "electron_masses_by_direction_mₑ": {"along b": 0.46, "at 4° from the normal to the bc plane": 0.53, "at 4° from c": 0.65}, "electron_density_of_states_mass_mₑ": 0.54, "effective_density_of_conduction_states_at_300_K_per_cm3": 1e+19, "conduction_bottom_at": "Γ", "distance_to_the_next_conduction_band_eV": 4.53, "hole_mass_mₑ": 1.7, "hole_masses_by_direction_mₑ": {"along b": 1.3, "at 3° from a": 1.8, "at 3° from the normal to the ab plane": 2.3}, "hole_density_of_states_mass_mₑ": 4.8, "effective_density_of_valence_states_at_300_K_per_cm3": 2.7e+20, "valence_top_at": "near k = (0.29, 0.52, −0.29)", "distance_to_the_next_valence_band_eV": 0.02}, "ground_state": {"method": "r²SCAN", "program": "dft", "energy_above_hull_meV_per_atom": 33, "magnetic_order": "none"}, "run_times": {"this_property": ["r²SCAN single point with band energies, 2 runs (10 atoms, 4×4×4 k-mesh): 10 s (bands at 1 k-point) and 23 s (bands at 121 k-points) on 4 vCPUs (Intel Xeon).", "r²SCAN single point with band energies, 4 runs (10 atoms, 4×4×4 k-mesh): from 8 s (bands at 287 k-points) to 13 s (bands at 320 k-points) on 16 vCPUs (Intel Xeon), summing to 42 s.", "BoltzTraP2, band interpolation and Boltzmann transport (10 atoms, 3 bands, 628 irreducible k-points): 9 s on 4 vCPUs (AMD EPYC).", "Together these used 14 vCPU-minutes."]}}